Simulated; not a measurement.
{"formula": "SrGe", "space_group": "Cmcm", "property": "electron–phonon coupling and superconductivity", "method": {"name": "Harmonic phonons and their coupling to the electrons by linear response in r²SCAN, without spin–orbit coupling, and then the isotropic Eliashberg equations, with an assumed μ* of 0.13, the conventional value (arXiv:cond-mat/9604124), which we take at the phonons' root mean square energy", "program": "dft", "known_error": "In our tests on 39 superconductors it gave 0.3 to 5.5 times the measured transition temperature, and typically 1.3 times, on 20 its λ was typically 1.5 times the value inferred from experiment, and a few metals that hardly superconduct, or don't, got transitions of up to 12 K."}, "notes": ["The mesh of phonons stands for a supercell 11 Å wide. The electrons' smearing of 0.4 eV, with which the phonons were calculated, can hide a weak charge-density wave. For the sums over the Fermi surface, the phonons and their coupling were interpolated onto a much denser mesh.", "A transition temperature of zero means that none was found down to 0.1 K."], "caution": "Some of these results are doubtful; see the notes after them.", "structure": {"cell": {"a": 4.829, "b": 11.385, "c": 4.19}, "sites": [["Sr", "4c", 0, 0.1364, 0.25], ["Ge", "4c", 0, 0.4297, 0.25]], "relaxed_in": "r²SCAN", "starting_structure": "a measured one from the Crystallography Open Database"}, "values": {"electron_phonon_coupling_lambda": 0.21, "lambda_by_the_element_that_moves": {"Sr": 0.1, "Ge": 0.11}, "three_lowest_branches_share_of_lambda_percent": 27, "most_strongly_coupled_share_of_the_zone_that_gives_half_of_lambda_percent": 24, "superconducting_temperature_K": 0.0, "superconducting_temperature_at_other_mu_star_K": {"0.10": 0, "0.16": 0}, "superconducting_temperature_anisotropic_K": 0.0, "sommerfeld_coefficient_with_phonon_enhancement_mJ_per_K2_per_mol_of_formula_units": 1.4, "states_of_both_spins_at_fermi_level_per_eV_per_atom": 0.25, "plasma_energy_eV": 2.6, "root_mean_square_fermi_speed_1e6_m_per_s": 0.54, "coupling_weighted_logarithmic_mean_phonon_energy_meV": 13, "coupling_weighted_root_mean_square_phonon_energy_meV": 15, "lambda_times_mean_square_phonon_energy_meV2": 48, "phonon_energy_below_which_half_of_lambda_lies_meV": 14, "highest_phonon_energy_meV": 25}, "ground_state": {"method": "r²SCAN", "program": "dft", "energy_above_hull_meV_per_atom": 0, "magnetic_order": "none"}, "notes_on_the_results": {"notes": ["With an eighth of the points on the mesh for the Fermi surface, λ comes out 2% higher. The full mesh's density of states is within 3% of the converged one. The phonons' own mesh wasn't refined. The phonons were calculated directly at none of the wavevectors that would double the primitive cell, so an instability there could be missed.", "The remaining notes are on the crystal's structure and ground state.", "Learned potentials relaxed some other structures of this formula and put them higher, and DFT didn't calculate them, so one may still be lower."]}, "run_times": {"this_property": ["r²SCAN single point (4 atoms, 80 k-points): 8 s on 4 vCPUs (AMD EPYC).", "r²SCAN relaxation (4 atoms, 336 k-points, 4 steps): 9 s on 4 vCPUs (AMD EPYC).", "r²SCAN relaxation (4 atoms, 1,920 k-points, 4 steps): 11 s on 16 vCPUs (AMD EPYC).", "r²SCAN DFPT electron–phonon coupling with its ground state, Boltzmann resistivity and Eliashberg equations (4 atoms, 405 k-points, 15-point q-mesh, 7,680-point fine k- and q-mesh): 22 min on 60 vCPUs (Intel Xeon).", "Together these used 22 vCPU-hours."]}}